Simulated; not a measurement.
{"formula": "Ti4InC2Sb", "space_group": "P-6m2", "property": "plasma frequency and Fermi velocity", "method": {"name": "r²SCAN", "program": "The DFT code and BoltzTraP2 26.3.1", "known_error": "In our tests on 28 metals, its plasma frequencies missed the measured ones by 13% in the median and were mostly too high, most of all in the magnets Fe and FeSn, at 1.7 and 2.6 times the measured."}, "notes": ["BoltzTraP2 interpolated the bands from 2400 irreducible k-points. The sums over the Fermi surface are at 300 K, without spin–orbit coupling. The plasma frequency is Drude's, unscreened. All electrons are taken to have one mean free path λ, which isn't calculated. Correlations that make electrons heavier are left out."], "values": {"plasma_frequency_eV": 3.82, "rms_fermi_velocity_1e5_m_per_s": 4.8, "resistivity_times_mean_free_path_1e-16_ohm_m2": 16.5, "lowest_plasma_frequency_eV": 1.85, "highest_plasma_frequency_eV": 4.49, "resistivity_times_mean_free_path_along_best_axis_1e-16_ohm_m2": 12.0, "resistivity_times_mean_free_path_along_worst_axis_1e-16_ohm_m2": 66.4}, "structure": {"cell": {"a": 3.179, "c": 13.693}, "sites": [["Ti", "2g", 0, 0, 0.3364], ["Ti", "2h", "1/3", "2/3", 0.1759], ["In", "1a", 0, 0, 0], ["C", "2i", "2/3", "1/3", 0.2554], ["Sb", "1d", "1/3", "2/3", 0.5]], "relaxed_in": "r²SCAN", "starting_structure": "a calculated one from the Open Quantum Materials Database"}, "ground_state": {"method": "r²SCAN", "program": "dft", "energy_above_hull_meV_per_atom": 33, "magnetic_order": "none"}, "notes_on_the_results": {"notes": ["The plasma frequency is 4.49 eV in the ab plane and 1.85 along c, with a root mean square of 3.82. On their own k-mesh, these sums have 0.36 states per eV and atom at the Fermi level.", "The resistivity times λ is 12.0 × 10⁻¹⁶ Ω m² in the ab plane and 66.4 along c, with a harmonic mean of 16.5."]}, "run_times": {"this_property": ["r²SCAN single point with band energies, 2 runs (8 atoms, 432 k-points): 16 s (bands at 81 k-points) and 22 s (bands at 144 k-points) on 4 vCPUs (AMD EPYC).", "r²SCAN single point with band energies, 8 runs (8 atoms, 432 k-points): from 9 s (bands at 340 k-points) to 28 s (bands at 1,200 k-points) on 16 vCPUs (AMD EPYC), summing to 2.5 min.", "BoltzTraP2, band interpolation and Boltzmann transport, 5 runs (8 atoms, 7 bands): from 4 s (144 irreducible k-points) to 45 s (2,400 irreducible k-points) on 4 vCPUs (AMD EPYC), summing to 70 s.", "Together these used 47 vCPU-minutes."]}}